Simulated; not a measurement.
{"formula": "InSnSe", "space_group": "I4/mmm", "property": "band gap", "method": {"name": "HSE06, without phonons or spin–orbit coupling, but for the values that name the coupling", "program": "dft", "known_error": "In our tests HSE06 closed several narrow gaps, of up to 0.3 eV, and an optical one of 0.75 eV. A zero can also be false where the real crystal has a lower symmetry."}, "notes": ["The calculation keeps the crystal's symmetry, so it could miss a gap that needs orbitals or charges to order, or atoms to pair."], "structure": {"cell": {"a": 4.225, "c": 17.394}, "sites": [["In", "4e", 0, 0, 0.1685], ["Sn", "2a", 0, 0, 0], ["Sn", "2b", 0, 0, 0.5], ["Se", "4e", 0, 0, 0.3278]], "relaxed_in": "r²SCAN+rVV10", "starting_structure": "a calculated one from the Alexandria database"}, "values": {"band_gap_eV": 0.0, "band_gap_with_spin_orbit_eV": 0.0}, "ground_state": {"method": "r²SCAN+rVV10", "program": "dft", "energy_above_hull_meV_per_atom": 82, "band_gap_eV": 0.0, "band_gap_with_spin_orbit_eV": 0.0, "magnetic_order": "none"}, "notes_on_the_results": {"notes": ["When HSE06 is made self-consistent with spin–orbit coupling, there is still no gap."]}, "run_times": {"this_property": ["HSE06 single point with band energies (6 atoms, 147 k-points, bands at 7 k-points): 29 s on 16 vCPUs (Intel Xeon).", "r²SCAN+SOC single point with band energies (6 atoms, 243 k-points, with a search for the band edges over many further k-points): 12 s on 16 vCPUs (Intel Xeon).", "HSE06+SOC single point with band energies (6 atoms, 147 k-points, bands at 4 k-points): 7.3 min on 16 vCPUs (Intel Xeon).", "r²SCAN single point, 2 runs (6 atoms): 4 s (64 k-points) and 12 s (576 k-points) on 4 vCPUs (Intel Xeon).", "r²SCAN single point with band energies (6 atoms, 400 k-points, bands at 157 k-points): 24 s on 4 vCPUs (Intel Xeon).", "Together these used 2.2 vCPU-hours."]}}